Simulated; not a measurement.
{"formula": "Rb2NpTa3O12", "space_group": "R-3m", "property": "electric field gradients and quadrupole couplings", "method": {"name": "r²SCAN", "program": "dft", "known_error": "In our tests on 74 crystals, 83 quadrupole couplings of various elements lay typically 10% from the measured ones, and within 25% four times in five, though small ones can be far off."}, "notes": ["The gradients are for atoms at rest. Vzz is the tensor's principal value of largest size. A coupling is the size of eQVzz/h, for the isotope's tabulated quadrupole moment Q (Stone, IAEA, INDC(NDS)-0833, 2021). A site's number counts its element's sites in the structure's order. The gradients are calculated with harder PAW data than usual, which can change the gradients at elements other than Np by about a tenth.", "Spin–orbit coupling is left out, which can move the gradients at and beside Np and Ta. In our tests it moved some heavy elements' by next to nothing, and Bi's in Bi₂Se₃ by over half.", "The remaining notes are on the crystal's structure and ground state.", "Where empty 5f levels set the gap, that in r²SCAN can be far narrower than a hybrid functional's, and we haven't tested it against measurement.", "With spin–orbit coupling a gap in r²SCAN is usually too narrow, so it needn't be nearer the real one than the gap without."], "structure": {"cell": {"a": 7.39, "c": 18.759}, "sites": [["Rb", "6c", 0, 0, 0.3941], ["Np", "3a", 0, 0, 0], ["Ta", "9d", 0.5, 0, 0.5], ["O", "18h", 0.1255, 0.8745, 0.185], ["O", "18h", 0.1276, 0.8724, 0.9379]], "relaxed_in": "r²SCAN", "starting_structure": "a calculated one from the Alexandria database"}, "values": {"sites": {"Rb": {"Vzz_1e21_V_per_m2": 0.96, "asymmetry": 0.0, "isotope": "87Rb", "quadrupole_coupling_size_MHz": 3.08, "highest_NQR_line_MHz": 1.54}, "Np": {"Vzz_1e21_V_per_m2": 4.28, "asymmetry": 0.0, "Vzz_axis": "along c"}, "Ta": {"Vzz_1e21_V_per_m2": 29.3, "asymmetry": 0.02, "isotope": "181Ta", "quadrupole_coupling_size_MHz": 2245, "highest_NQR_line_MHz": 481}, "O1": {"Vzz_1e21_V_per_m2": -1.75, "asymmetry": 0.62, "isotope": "17O", "quadrupole_coupling_size_MHz": 1.08, "highest_NQR_line_MHz": 0.305}, "O2": {"Vzz_1e21_V_per_m2": 3.78, "asymmetry": 0.02, "isotope": "17O", "quadrupole_coupling_size_MHz": 2.34, "highest_NQR_line_MHz": 0.702}}}, "ground_state": {"method": "r²SCAN", "program": "dft", "energy_above_hull_meV_per_atom": 33, "magnetic_order": "none"}, "run_times": {"this_property": ["r²SCAN single point with electric field gradients (18 atoms, 5×5×5 k-mesh, 800 eV cutoff): 73 s on 4 vCPUs (Intel Xeon)."]}}